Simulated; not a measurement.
{"formula": "La2ScMgO", "space_group": "P4/mmm", "property": "vacancy", "of": {"defect": "O vacancy", "charge": 0}, "method": {"name": "r²SCAN supercell, relaxed in a fixed cell", "program": "dft", "known_error": "In 25 pure metals the vacancy's energy was 0.3 eV from the measured one on average and up to 1.1 eV off, and O's in twelve oxides 0.8 eV and up to 1.9; no alloy or metallic compound was checked, and of magnetic compounds only two oxides, whose O vacancies were 0.3 and 0.9 eV too high."}, "notes": ["It is in a supercell of 60 atoms that repeats every 10.8 Å.", "In the compound the chemical potential of O is at most its element's, and wherever it is lower, the vacancy costs less by as much."], "values": {"formation_energy_with_its_atom_put_in_its_element_eV": 7.15, "the_same_with_no_atom_moved_eV": 7.19, "element_as": "O₂ molecules", "change_of_net_moment_muB": 0.0}, "structure": {"cell": {"a": 5.402, "c": 4.175}, "sites": [["La", "2e", 0, 0.5, 0.5], ["Sc", "1a", 0, 0, 0], ["Mg", "1c", 0.5, 0.5, 0], ["O", "1b", 0, 0, 0.5]], "relaxed_in": "r²SCAN", "starting_structure": "a calculated one from the Alexandria database"}, "ground_state": {"method": "r²SCAN", "program": "dft", "energy_above_hull_meV_per_atom": 20, "magnetic_order": "none"}, "notes_on_the_results": {"notes": ["Relaxing moves the nearest atoms: 2 Sc by 0.05 Å outwards.", "A learned potential (PET-OMat) gave DFT its first guess, and found no other low minimum by pushing the atoms around this vacancy."]}, "run_times": {"this_property": ["The learned potential PET-OMat, relaxations of a supercell with a vacancy (59 atoms, 1 defect position): 58 s on 16 vCPUs (AMD EPYC).", "r²SCAN relaxation in a fixed cell, 2 runs (3×3×3 k-mesh): 19 s (60 atoms, 3 steps) and 34 s (59 atoms, 4 steps) on 16 vCPUs.", "r²SCAN single point, 4 runs (59 atoms): from 21 s (3×3×3 k-mesh) to 4.5 min (3×3×3 k-mesh, spin-polarised) on 16 vCPUs, summing to 9.8 min.", "r²SCAN single point, 2 runs (5 atoms): 13 s (324 k-points) and 23 s (1,152 k-points) on 4 vCPUs (Intel Xeon).", "Together these used 3.1 vCPU-hours.", "Its runs, timed or not, include those on the perfect crystal, but not any shared ones behind its element's energy."]}}